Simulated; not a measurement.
{"material": "amorphous SiO₂/largely crystalline HfO₂ with an oxide layer of 50% Lu and 50% Nb, at 3.6×10¹⁴ cations/cm²", "family": "thinner and thicker dipole layers between amorphous silica and largely crystalline hafnia", "design": {"dopant": "Lu", "codopant": "Nb", "share": 50, "cations": 4}, "added_cations_1e14_per_cm2": {"Lu": 1.81, "Nb": 1.81}, "method": "Learned potentials made this structure. NEP89 quenched the two films, and PET-MAD relaxed them, and then, with every mass set to 25 u, melted the middle of the stack at 5000 K, held it at 3200 K for 4.5 ps, cooled it to 1400 K in 9 ps and then to 100 K, and relaxed it. r²SCAN at 500 eV (PAW, Γ point, dipole correction) then relaxed it for up to 12 steps, towards 0.12 eV/Å. Atoms tagged 0 stayed where the potentials put them, and those tagged 2 moved as one body. The undoped stacks' and crystalline oxides' values were calculated beforehand in the DFT code, with the same PAW files. A threshold shift is the vacuum step of a blank, which is the same stack with a layer of HfO₂, less this stack's. The blank's layer has as many cations as this one. What HSE06 adds to the blank is taken from a blank with eight. No cell was tested for whether bonds still join the silica to the hafnia.", "check_against_measurements": "At this dose the method failed its check. With La, Al and Y, mean shifts from the blank were 0.165 V off, where predicting no shift gives 0.166, though the three came out in the measured order. From the stack with no layer, which wasn't the check's zero, they were 0.05 V off. The measured values were interpolated or scaled from other doses, and the other elements and quantities are unchecked at this one. No measured shift was compared for Lu. No measured shift was compared for Nb.", "limits": "There is no silicon channel, gate metal or fixed charge, and the layer was put at the interface by hand. The potentials have no explicit long-range electrostatics. PET-MAD's energies favour large dipoles more than r²SCAN's do, so it probably exaggerates differences between layers. The slab's free faces can set its gap. The melt's height is fixed by an assumed volume for each oxide, which the added thickness mostly repeats.", "note": "This is one small glass. Its step scatters from glass to glass by 0.6 to 1.2 V, depending on the layer, so only the mean of many is a prediction. A state's shares are as the DFT code divides it among the atoms, and another division would give other shares.", "zero_of_the_shifts": "The blank only adds HfO₂ to HfO₂, which should shift nothing, yet its vacuum step lies 0.21 ± 0.05 V from that of the stack with no layer, for an unknown cause. So the zero of these shifts is unsure by about that much, and those from the blank were mostly more negative than the measured ones. This layer's mean shift is negative from the blank and positive from the stack with no layer, so the calculation doesn't show which way it moves a threshold.", "threshold_shift_of_all_cells_V": {"mean": -0.045, "standard_error": 0.076, "cells": 127, "mean_from_the_stack_with_no_layer": 0.175}, "r2SCAN": {"vacuum_step_hafnia_less_silica_eV": -1.434, "slab_gap_eV": 3.562, "highest_filled_state_shares": {"O": 0.95, "Si": 0.0, "Hf": 0.05, "Lu": 0.0, "Nb": 0.0}, "lowest_empty_state_shares": {"O": 0.31, "Si": 0.02, "Hf": 0.07, "Lu": 0.0, "Nb": 0.6}, "threshold_shift_V": -0.451, "largest_force_left_eV_per_angstrom": 0.097, "dopants": {"Lu": {"effective_coordination_number": 5.73, "oxygen_bond_angstrom": 2.25, "share_of_its_oxygens_on_Si": 0.5, "share_of_its_oxygens_on_Hf": 0.6}, "Nb": {"effective_coordination_number": 4.4, "oxygen_bond_angstrom": 1.916, "share_of_its_oxygens_on_Si": 0.55, "share_of_its_oxygens_on_Hf": 0.64}}, "Si_O_Si_bridges": 36, "oxygens_on_one_Si": 25, "O_O_bonds": 0}, "structure_from_the_learned_potentials": {"cell_angstrom": [10.5, 10.5, 29.0], "elements": "O O Si O Si Si Si O O O O Si O O O O O O O Si O Si O Si O Si Si O O Si O Si O O O O O Si O O Si O Si Si O O Si O O O O Si Si O O O Si O Si O O O O O O O O Si O Si Si O Hf O O Hf O Hf O O Hf O Hf O O O O O Hf Hf O O Hf O O O O Hf O O Hf O O O O O O O Hf Hf O O O O Hf O Hf O Hf Hf O O Hf Hf Hf O O Hf O O Hf O Hf O O O O Hf O Hf O O O O O Lu Lu Nb O O O O O O Nb O", "tags": "011100011011011010010101011011011011110001000101111110110001100010011101221111111222212112211211212112111122122121222221122211212222211122112121111111111111", "positions_angstrom": [[1.367, 3.552, 9.427], [1.597, 5.32, 11.225], [6.735, 5.06, 9.932], [5.848, 4.11, 13.387], [2.68, 0.043, 7.632], [1.785, 3.06, 7.93], [7.221, 2.867, 6.316], [2.323, 8.499, 14.458], [8.6, 1.639, 10.802], [1.906, 1.447, 7.864], [9.0, 9.563, 11.36], [5.09, 7.109, 11.748], [5.672, 4.278, 9.019], [4.043, 6.738, 18.19], [5.77, 6.09, 10.716], [3.459, 10.0, 8.978], [1.593, 2.743, 12.07], [0.466, 3.497, 7.005], [2.461, 7.602, 8.957], [8.501, 3.116, 11.549], [6.526, 1.433, 5.914], [2.759, 5.999, 17.165], [8.234, 2.994, 7.668], [7.824, 0.09, 10.811], [9.153, 5.465, 6.938], [0.411, 5.632, 18.773], [9.406, 0.714, 17.347], [6.089, 9.77, 7.148], [6.628, 0.276, 11.862], [6.377, 8.193, 14.004], [8.081, 5.749, 9.256], [10.356, 8.728, 11.137], [8.164, 2.873, 13.127], [5.876, 3.805, 6.528], [4.123, 2.094, 13.347], [10.095, 7.082, 11.254], [8.129, 4.227, 15.388], [2.115, 3.791, 10.94], [10.291, 7.312, 8.251], [7.688, 7.738, 7.726], [4.943, 3.433, 7.839], [7.472, 9.274, 14.437], [8.811, 6.591, 8.059], [9.366, 3.856, 6.785], [3.839, 0.305, 6.484], [4.053, 8.204, 11.08], [5.399, 0.698, 6.88], [3.758, 3.843, 11.333], [9.691, 4.323, 11.62], [6.42, 7.71, 12.474], [4.128, 6.451, 12.878], [0.13, 5.65, 11.842], [7.146, 3.436, 14.263], [5.242, 8.067, 8.938], [7.273, 3.917, 10.914], [6.451, 3.26, 17.74], [3.756, 8.474, 9.51], [8.5, 3.417, 5.396], [6.584, 8.789, 8.316], [3.101, 4.283, 13.877], [0.578, 5.901, 13.446], [1.533, 9.385, 7.335], [3.312, 3.668, 7.629], [7.314, 9.8, 9.364], [0.215, 0.738, 16.404], [0.505, 9.265, 9.728], [5.182, 1.82, 8.071], [1.225, 9.496, 13.737], [6.462, 2.184, 15.023], [4.327, 3.662, 12.899], [1.046, 8.33, 8.514], [1.036, 9.018, 12.212], [8.286, 9.601, 22.07], [4.788, 0.536, 23.597], [10.174, 4.89, 17.453], [8.096, 4.28, 17.604], [9.184, 6.76, 15.252], [2.968, 3.376, 19.332], [5.584, 8.599, 17.063], [3.658, 1.91, 18.209], [9.753, 2.182, 19.676], [10.033, 5.469, 21.788], [1.282, 4.35, 22.074], [3.036, 0.213, 21.785], [3.034, 5.46, 21.779], [2.777, 9.545, 17.602], [10.036, 0.218, 21.777], [4.835, 3.8, 19.978], [10.23, 5.137, 15.294], [6.536, 6.936, 23.17], [1.284, 0.535, 23.598], [1.382, 9.14, 19.926], [2.587, 6.356, 14.086], [1.281, 2.977, 23.548], [10.322, 9.366, 14.461], [5.96, 0.87, 18.636], [4.781, 2.978, 23.552], [9.975, 8.594, 19.319], [3.034, 2.934, 21.592], [0.403, 3.315, 14.527], [6.522, 2.489, 19.594], [8.283, 5.789, 23.604], [10.053, 0.274, 18.798], [9.062, 2.306, 17.666], [1.136, 4.544, 19.8], [1.322, 2.046, 19.052], [10.034, 8.192, 21.591], [6.535, 8.19, 21.587], [3.972, 9.158, 15.895], [10.036, 6.939, 23.176], [4.785, 5.787, 23.593], [5.181, 4.775, 16.175], [10.036, 2.942, 21.59], [8.108, 1.374, 20.194], [3.036, 6.934, 23.167], [3.035, 8.186, 21.583], [10.036, 1.685, 23.172], [6.537, 0.217, 21.78], [6.536, 1.683, 23.175], [1.956, 0.984, 17.451], [8.106, 9.149, 19.791], [8.286, 0.535, 23.598], [1.285, 9.6, 22.069], [3.035, 1.683, 23.176], [9.042, 8.662, 15.679], [3.618, 6.869, 15.893], [8.284, 8.23, 23.543], [3.13, 8.32, 19.303], [4.784, 8.228, 23.541], [8.287, 2.977, 23.545], [4.784, 4.346, 22.073], [6.536, 5.465, 21.782], [8.285, 4.352, 22.075], [2.976, 4.46, 17.653], [8.325, 3.891, 19.64], [7.182, 6.083, 17.719], [1.287, 8.229, 23.542], [4.786, 9.6, 22.069], [4.802, 9.212, 19.798], [6.532, 9.59, 18.612], [1.287, 5.788, 23.599], [2.525, 2.199, 15.868], [6.53, 2.938, 21.594], [10.012, 8.436, 17.386], [9.845, 6.584, 19.431], [5.718, 0.598, 13.73], [4.741, 2.579, 16.449], [1.904, 2.408, 14.008], [1.643, 6.65, 18.258], [4.973, 9.032, 14.109], [1.611, 5.711, 15.856], [1.743, 0.527, 13.814], [8.129, 10.267, 16.992], [4.491, 0.486, 15.756], [5.635, 6.407, 16.737], [6.348, 6.957, 15.059]]}, "structure_after_r2SCAN": {"cell_angstrom": [10.5, 10.5, 29.0], "elements": "O O Si O Si Si Si O O O O Si O O O O O O O Si O Si O Si O Si Si O O Si O Si O O O O O Si O O Si O Si Si O O Si O O O O Si Si O O O Si O Si O O O O O O O O Si O Si Si O Hf O O Hf O Hf O O Hf O Hf O O O O O Hf Hf O O Hf O O O O Hf O O Hf O O O O O O O Hf Hf O O O O Hf O Hf O Hf Hf O O Hf Hf Hf O O Hf O O Hf O Hf O O O O Hf O Hf O O O O O Lu Lu Nb O O O O O O Nb O", "tags": "011100011011011010010101011011011011110001000101111110110001100010011101221111111222212112211211212112111122122121222221122211212222211122112121111111111111", "positions_angstrom": [[1.367, 3.552, 9.427], [1.456, 5.299, 11.25], [6.703, 5.087, 9.927], [5.589, 4.027, 13.374], [2.68, 0.043, 7.632], [1.785, 3.06, 7.93], [7.221, 2.867, 6.316], [1.994, 8.42, 14.455], [8.469, 1.609, 10.807], [1.906, 1.447, 7.864], [8.942, 9.542, 11.343], [4.917, 7.005, 11.736], [5.672, 4.278, 9.019], [3.57, 6.594, 18.094], [5.667, 6.078, 10.665], [3.459, 10.0, 8.978], [1.408, 2.693, 11.99], [0.466, 3.497, 7.005], [2.461, 7.602, 8.957], [8.356, 3.078, 11.542], [6.526, 1.433, 5.914], [2.32, 5.866, 17.054], [8.234, 2.994, 7.668], [7.743, 0.057, 10.822], [9.153, 5.465, 6.938], [-0.062, 5.477, 18.639], [8.89, 0.543, 17.227], [6.089, 9.77, 7.148], [6.507, 0.198, 11.834], [6.033, 8.063, 14.021], [8.081, 5.749, 9.256], [10.257, 8.664, 11.063], [7.955, 2.84, 13.101], [5.876, 3.805, 6.528], [3.84, 2.02, 13.364], [9.929, 7.026, 11.106], [7.778, 4.121, 15.346], [1.993, 3.778, 10.939], [10.291, 7.312, 8.251], [7.688, 7.738, 7.726], [4.943, 3.433, 7.839], [7.078, 9.206, 14.421], [8.811, 6.591, 8.059], [9.366, 3.856, 6.785], [3.839, 0.305, 6.484], [3.989, 8.19, 11.076], [5.399, 0.698, 6.88], [3.609, 3.803, 11.338], [9.565, 4.249, 11.553], [6.229, 7.557, 12.519], [3.869, 6.346, 12.789], [-0.062, 5.612, 11.759], [6.864, 3.313, 14.207], [5.242, 8.067, 8.938], [7.162, 3.936, 10.932], [6.014, 3.11, 17.609], [3.756, 8.474, 9.51], [8.5, 3.417, 5.396], [6.584, 8.789, 8.316], [2.808, 4.202, 13.851], [0.269, 5.872, 13.369], [1.533, 9.385, 7.335], [3.312, 3.668, 7.629], [7.314, 9.8, 9.364], [-0.307, 0.517, 16.271], [0.505, 9.265, 9.728], [5.182, 1.82, 8.071], [0.924, 9.377, 13.664], [6.182, 2.042, 14.928], [4.072, 3.583, 12.922], [1.046, 8.33, 8.514], [0.939, 8.819, 12.159], [7.707, 9.393, 21.925], [4.209, 0.329, 23.452], [9.753, 4.74, 17.305], [7.666, 4.131, 17.516], [8.78, 6.662, 15.075], [2.42, 3.201, 19.187], [5.134, 8.434, 17.016], [3.132, 1.748, 18.074], [9.201, 1.947, 19.566], [9.454, 5.261, 21.644], [0.702, 4.142, 21.929], [2.457, 0.005, 21.641], [2.455, 5.253, 21.634], [2.313, 9.414, 17.463], [9.457, 0.01, 21.633], [4.282, 3.61, 19.833], [9.838, 5.049, 15.174], [5.957, 6.729, 23.026], [0.705, 0.327, 23.454], [0.828, 8.968, 19.787], [2.279, 6.253, 13.973], [0.702, 2.77, 23.403], [9.972, 9.17, 14.256], [5.398, 0.733, 18.44], [4.202, 2.771, 23.407], [9.434, 8.412, 19.184], [2.454, 2.727, 21.447], [0.078, 3.251, 14.376], [5.976, 2.329, 19.442], [7.704, 5.581, 23.46], [9.514, 0.077, 18.681], [8.578, 2.134, 17.548], [0.61, 4.375, 19.669], [0.776, 1.875, 18.895], [9.455, 7.984, 21.446], [5.956, 7.982, 21.442], [3.585, 9.03, 15.812], [9.456, 6.731, 23.031], [4.206, 5.58, 23.448], [4.761, 4.62, 16.1], [9.457, 2.734, 21.446], [7.521, 1.154, 20.026], [2.457, 6.726, 23.022], [2.456, 7.979, 21.438], [9.457, 1.478, 23.027], [5.958, 0.01, 21.635], [5.957, 1.476, 23.031], [1.45, 0.825, 17.321], [7.572, 8.954, 19.685], [7.707, 0.328, 23.453], [0.706, 9.393, 21.924], [2.456, 1.476, 23.031], [8.706, 8.557, 15.548], [3.24, 6.714, 15.79], [7.705, 8.023, 23.399], [2.58, 8.166, 19.171], [4.205, 8.021, 23.396], [7.708, 2.769, 23.401], [4.205, 4.138, 21.928], [5.957, 5.257, 21.637], [7.706, 4.145, 21.931], [2.489, 4.317, 17.532], [7.819, 3.684, 19.542], [6.725, 5.901, 17.71], [0.708, 8.021, 23.397], [4.207, 9.392, 21.925], [4.24, 9.075, 19.688], [5.998, 9.457, 18.543], [0.708, 5.58, 23.455], [2.095, 2.034, 15.768], [5.951, 2.731, 21.45], [9.602, 8.247, 17.259], [9.332, 6.398, 19.275], [5.466, 0.436, 13.662], [4.342, 2.382, 16.342], [1.574, 2.312, 13.912], [1.183, 6.495, 18.163], [4.616, 8.871, 14.026], [1.202, 5.649, 15.742], [1.341, 0.437, 13.703], [7.638, 10.068, 16.903], [4.147, 0.337, 15.625], [5.205, 6.242, 16.699], [5.996, 6.839, 15.074]]}, "run_times": ["melt and quench of 2 cells with the learned potential PET-MAD, 64 runs (156 atoms): 2,317 to 8,830 s each on 4 vCPUs (AMD EPYC, Intel Xeon).", "r²SCAN relaxation, 128 runs (156 atoms): 82 to 700 s each on 16 vCPUs (AMD EPYC, Intel Xeon).", "HSE06 single point, 4 runs (156 atoms): 394 to 645 s each on 16 vCPUs (AMD EPYC, Intel Xeon)."]}